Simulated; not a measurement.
{"material": "Nb₃Te on Si(111)", "family": "metallic compounds on silicon and germanium", "design": {"semiconductor": "Si", "face": "(111)", "contact": "Nb3Te"}, "name": "Nb₃Te on Si(111)", "semiconductor": "Si", "semiconductor_face": "(111)", "contact": "Nb3Te", "contact_structure": "relaxed from COD 1523365", "contact_space_group": "Pm-3n", "spin": "none, so any magnetic order is left out", "terminating_element": null, "segregated_element": null, "method": "Periodic cells of alternating semiconductor and contact, each with two interfaces and its own orientation of the contact, which takes the strain. The learned potential PET-MAD chose each cell's endings and arrangement. Our DFT code then relaxed all but the semiconductor's middle in r²SCAN (PAW, 480 eV). A barrier joins r²SCAN's Fermi level to the bulk's HSE06 band edges through the electrostatic potential in that middle, with spin–orbit coupling in the valence edge. It and the interface energy are means of the cell's two interfaces. The interface energy is against the bulk semiconductor and the strained contact, whose strain energy is the learned potential's, at the chemical potentials given, which are in the middle of any range that is left free, and against the pure element for any added atoms. That with no reservoir has each cell at the potentials that favour it least, of those that the two crystals allow. A relaxation has settled once its forces are under 0.12 eV/Å and the next step promises under 0.03 eV, or once they are under 0.35 eV/Å and two steps have gained under 0.03 eV.", "check_against_measurements": {"summary": "This method failed its comparison with measurements on such contacts. Against published barriers of 12 compound contacts on Si and Ge, half of them sputtered nitrides and most with one reading, it was 0.30 eV off (root mean square). The difference between two contacts was 0.36 eV off, which is worse than the 0.26 eV of predicting none, and had the right sign in only 7 of 18 pairs that differ by 0.2 eV or more. Three of the nitrides, including the worst miss, had an amorphous layer at the interface, which the calculation lacks, but it fails without them too. SiGe and interface energies are unchecked. So these values are this method's, and aren't known to be a real contact's.", "properties": {}}, "notes": ["every interface is clean and at 0 K; the search lets the outer 3 to 4 Å of each crystal mix, which for a reactive metal can take up most or all of the contact, as that may be only 11 Å thick", "the search is short and can miss the lowest arrangement, and the barriers have no image lowering or band bending", "the k-mesh is shifted to leave out the zone's centre, so states at a band's very edge aren't sampled; a negative barrier means that the Fermi level lies in the band, and its size is rough", "VASP supplied the band edges' small steps from the k-mesh to the true extrema, and the spin–orbit shift"], "caution": "Some of these results are doubtful; see the notes after them.", "electron_barrier_eV": 0.66, "hole_barrier_eV": 0.46, "hse06_band_gap_eV": 1.12, "interface_energy_J_per_m2": 0.32, "interface_energy_with_no_reservoir_J_per_m2": 0.45, "values_are": "means over the cells", "cells_without_a_result": 0, "barrier_standard_error_eV": 0.2, "barrier_standard_error_is": "from these cells' scatter", "chemical_potentials_against_the_elements_eV": {"Si": 0.0, "Nb": -0.15, "Te": -0.46}, "cells": [{"contact_face": "(111)", "contact_strains_percent": [3.3, 3.3], "area_angstrom2": 51.3, "formula": "Nb30Si60Te8", "electron_barrier_eV": 0.46, "hole_barrier_eV": 0.66, "interface_energy_J_per_m2": 0.28, "depth_of_the_deepest_atom_whose_bonding_differs_from_the_bulks_angstrom": 4.0, "k_mesh": [4, 4, 1], "largest_force_eV_per_angstrom": 0.113, "relaxation_settled": true, "thickest_mixed_layer_angstrom": 2.5, "contact_atoms": 38, "contact_atoms_over_3.6_angstrom_from_the_semiconductors": 21, "structure_from_the_learned_potential": {"lattice_angstrom": [[7.693, 0.0, 0.0], [-3.846, 6.662, 0.0], [1.202, 2.295, 36.613]], "species": ["Te", "Nb", "Nb", "Nb", "Te", "Nb", "Nb", "Nb", "Si", "Si", "Si", "Si", "Si", "Nb", "Si", "Si", "Si", "Si", "Si", "Si", "Si", "Si", "Si", "Si", "Si", "Si", "Si", "Si", "Si", "Si", "Si", "Si", "Si", "Si", "Si", "Si", "Si", "Si", "Si", "Si", "Si", "Si", "Si", "Si", "Si", "Si", "Si", "Si", "Si", "Si", "Si", "Si", "Si", "Si", "Si", "Si", "Si", "Si", "Si", "Si", "Si", "Si", "Nb", "Si", "Si", "Si", "Nb", "Si", "Si", "Si", "Nb", "Si", "Nb", "Nb", "Te", "Nb", "Nb", "Nb", "Te", "Nb", "Nb", "Nb", "Te", "Nb", "Nb", "Nb", "Te", "Nb", "Nb", "Nb", "Te", "Nb", "Nb", "Nb", "Te", "Nb", "Nb", "Nb"], "cartesian_positions_angstrom": [[-0.006, 6.654, -14.028], [0.872, 3.897, -13.429], [5.786, 2.127, -13.429], [1.014, 0.612, -13.426], [3.846, 4.434, -12.868], [2.131, 6.574, -11.793], [2.84, 1.883, -11.794], [-1.132, 4.837, -11.784], [-0.011, 2.212, -11.55], [1.328, 4.153, -10.72], [5.328, 2.373, -10.713], [1.031, 0.096, -10.71], [3.844, -0.003, -10.296], [3.85, 4.438, -10.07], [1.901, 3.378, -8.364], [5.746, 3.286, -8.366], [-3.785, 6.667, -8.361], [0.006, 6.662, -8.026], [-0.029, 4.407, -7.461], [5.822, 1.101, -7.461], [1.918, 1.158, -7.46], [3.852, 4.445, -7.446], [1.923, 1.11, -5.104], [0.0, 4.442, -5.104], [5.77, 1.11, -5.104], [3.846, 4.442, -5.104], [3.846, 2.221, -4.318], [1.923, 5.552, -4.318], [0.0, 2.221, -4.318], [-1.923, 5.552, -4.318], [3.846, 2.221, -1.963], [1.923, 5.552, -1.963], [0.0, 2.221, -1.963], [-1.923, 5.552, -1.963], [-1.923, 3.331, -1.178], [-3.846, 6.662, -1.178], [1.923, 3.331, -1.178], [0.0, 6.662, -1.178], [-1.923, 3.331, 1.178], [-3.846, 6.662, 1.178], [1.923, 3.331, 1.178], [0.0, 6.662, 1.178], [0.0, 4.442, 1.963], [1.923, 1.11, 1.963], [3.846, 4.442, 1.963], [5.77, 1.11, 1.963], [0.0, 4.442, 4.318], [1.923, 1.11, 4.318], [3.846, 4.442, 4.318], [5.77, 1.11, 4.318], [1.923, 5.552, 5.104], [3.846, 2.221, 5.104], [-1.923, 5.552, 5.104], [0.0, 2.221, 5.104], [-1.876, 5.667, 7.499], [3.787, 2.152, 7.391], [2.01, 5.415, 7.505], [-0.059, 2.198, 7.45], [-2.098, 3.428, 8.174], [4.007, -0.033, 8.288], [1.905, 3.174, 8.452], [3.856, 6.653, 8.392], [7.165, 2.148, 10.02], [0.658, 4.545, 10.245], [4.46, 0.917, 10.418], [4.736, 3.402, 10.399], [2.354, 2.541, 11.092], [4.884, 6.895, 10.928], [2.493, 6.736, 11.66], [6.591, 4.036, 11.802], [-0.786, 6.789, 12.612], [1.39, 4.486, 12.532], [4.207, 4.953, 12.587], [7.756, 1.802, 12.943], [4.935, 2.253, 13.736], [2.237, 6.167, 14.307], [-0.678, 4.576, 14.317], [2.125, 2.807, 14.332], [5.064, 6.712, 15.008], [4.061, 4.007, 15.803], [0.22, 7.203, 15.812], [7.012, 2.324, 15.85], [1.214, 4.506, 16.556], [2.163, 1.734, 17.284], [6.007, 5.058, 17.291], [3.108, 6.74, 17.29], [5.027, 2.284, 18.013], [0.221, 2.819, 18.771], [3.153, 4.508, 18.765], [0.222, 6.194, 18.768], [5.045, 6.731, 19.538], [6.004, 3.952, 20.263], [2.159, 7.284, 20.265], [3.123, 2.289, 20.267], [1.197, 4.508, 20.96], [4.034, 5.006, 21.726], [-0.652, 6.715, 21.73], [7.902, 1.799, 21.728]]}, "structure_relaxed_in_r2scan": {"lattice_angstrom": [[7.693, 0.0, 0.0], [-3.846, 6.662, 0.0], [1.21, 2.249, 36.634]], "species": ["Te", "Nb", "Nb", "Nb", "Te", "Nb", "Nb", "Nb", "Si", "Si", "Si", "Si", "Si", "Nb", "Si", "Si", "Si", "Si", "Si", "Si", "Si", "Si", "Si", "Si", "Si", "Si", "Si", "Si", "Si", "Si", "Si", "Si", "Si", "Si", "Si", "Si", "Si", "Si", "Si", "Si", "Si", "Si", "Si", "Si", "Si", "Si", "Si", "Si", "Si", "Si", "Si", "Si", "Si", "Si", "Si", "Si", "Si", "Si", "Si", "Si", "Si", "Si", "Nb", "Si", "Si", "Si", "Nb", "Si", "Si", "Si", "Nb", "Si", "Nb", "Nb", "Te", "Nb", "Nb", "Nb", "Te", "Nb", "Nb", "Nb", "Te", "Nb", "Nb", "Nb", "Te", "Nb", "Nb", "Nb", "Te", "Nb", "Nb", "Nb", "Te", "Nb", "Nb", "Nb"], "cartesian_positions_angstrom": [[0.001, 6.661, -14.076], [0.846, 3.872, -13.43], [5.878, 2.106, -13.434], [1.02, 0.672, -13.451], [3.86, 4.446, -12.91], [2.149, 6.66, -11.744], [2.821, 1.834, -11.792], [-1.133, 4.765, -11.753], [0.028, 2.206, -11.508], [1.339, 4.184, -10.758], [5.346, 2.407, -10.768], [1.058, 0.087, -10.756], [3.821, -0.074, -10.291], [3.862, 4.445, -10.146], [1.925, 3.389, -8.366], [5.73, 3.312, -8.371], [-3.812, 6.628, -8.385], [-0.01, 6.665, -8.025], [-0.026, 4.407, -7.469], [5.812, 1.106, -7.477], [1.886, 1.157, -7.479], [3.842, 4.444, -7.427], [1.923, 1.11, -5.104], [0.0, 4.442, -5.104], [5.77, 1.11, -5.104], [3.846, 4.442, -5.104], [3.846, 2.221, -4.318], [1.923, 5.552, -4.318], [0.0, 2.221, -4.318], [-1.923, 5.552, -4.318], [3.846, 2.221, -1.963], [1.923, 5.552, -1.963], [0.0, 2.221, -1.963], [-1.923, 5.552, -1.963], [-1.923, 3.331, -1.178], [-3.846, 6.662, -1.178], [1.923, 3.331, -1.178], [0.0, 6.662, -1.178], [-1.923, 3.331, 1.178], [-3.846, 6.662, 1.178], [1.923, 3.331, 1.178], [0.0, 6.662, 1.178], [0.0, 4.442, 1.963], [1.923, 1.11, 1.963], [3.846, 4.442, 1.963], [5.77, 1.11, 1.963], [0.0, 4.442, 4.318], [1.923, 1.11, 4.318], [3.846, 4.442, 4.318], [5.77, 1.11, 4.318], [1.923, 5.552, 5.104], [3.846, 2.221, 5.104], [-1.923, 5.552, 5.104], [0.0, 2.221, 5.104], [-1.877, 5.694, 7.504], [3.743, 2.226, 7.391], [1.967, 5.444, 7.5], [-0.124, 2.22, 7.449], [-2.12, 3.465, 8.191], [3.996, 0.049, 8.265], [1.851, 3.228, 8.501], [3.83, 6.661, 8.367], [7.214, 2.16, 10.046], [0.577, 4.604, 10.327], [4.455, 0.893, 10.418], [4.706, 3.366, 10.422], [2.304, 2.502, 11.101], [4.862, 6.803, 10.902], [2.483, 6.63, 11.637], [6.578, 3.895, 11.863], [-0.735, 6.63, 12.558], [1.39, 4.453, 12.544], [4.212, 4.896, 12.609], [7.772, 1.637, 12.953], [4.926, 2.182, 13.703], [2.26, 6.111, 14.304], [-0.667, 4.513, 14.362], [2.121, 2.765, 14.324], [5.084, 6.641, 15.027], [4.083, 3.903, 15.803], [0.23, 7.135, 15.791], [6.998, 2.241, 15.803], [1.234, 4.448, 16.578], [2.186, 1.663, 17.284], [6.029, 4.979, 17.284], [3.12, 6.688, 17.302], [5.05, 2.227, 18.028], [0.221, 2.762, 18.761], [3.166, 4.449, 18.742], [0.226, 6.134, 18.785], [5.051, 6.687, 19.528], [6.028, 3.928, 20.268], [2.178, 7.24, 20.253], [3.135, 2.25, 20.288], [1.225, 4.465, 20.921], [4.03, 4.971, 21.755], [-0.649, 6.659, 21.714], [7.92, 1.756, 21.751]]}}, {"contact_face": "(111)", "contact_strains_percent": [3.3, 3.3], "area_angstrom2": 51.3, "formula": "Nb29Si66Te8", "electron_barrier_eV": 0.86, "hole_barrier_eV": 0.26, "interface_energy_J_per_m2": 0.36, "rough_electron_barriers_at_the_semiconductors_upper_and_lower_faces_from_the_field_in_its_middle_eV": [0.96, 0.76], "k_mesh": [4, 4, 1], "largest_force_eV_per_angstrom": 0.127, "relaxation_settled": true, "thickest_mixed_layer_angstrom": 1.1, "contact_atoms": 37, "contact_atoms_over_3.6_angstrom_from_the_semiconductors": 22, "structure_from_the_learned_potential": {"lattice_angstrom": [[7.693, 0.0, 0.0], [-3.846, 6.662, 0.0], [0.28, 2.796, 39.163]], "species": ["Nb", "Nb", "Nb", "Te", "Nb", "Nb", "Nb", "Te", "Si", "Nb", "Nb", "Nb", "Nb", "Si", "Si", "Si", "Si", "Si", "Si", "Si", "Si", "Si", "Si", "Si", "Si", "Si", "Si", "Si", "Si", "Si", "Si", "Si", "Si", "Si", "Si", "Si", "Si", "Si", "Si", "Si", "Si", "Si", "Si", "Si", "Si", "Si", "Si", "Si", "Si", "Si", "Si", "Si", "Si", "Si", "Si", "Si", "Si", "Si", "Si", "Si", "Si", "Si", "Si", "Si", "Si", "Si", "Si", "Si", "Si", "Si", "Si", "Si", "Si", "Si", "Si", "Nb", "Si", "Si", "Si", "Nb", "Nb", "Nb", "Te", "Nb", "Nb", "Nb", "Te", "Nb", "Nb", "Nb", "Te", "Nb", "Nb", "Nb", "Te", "Nb", "Nb", "Nb", "Te", "Nb", "Nb", "Nb", "Te"], "cartesian_positions_angstrom": [[-0.98, 5.999, -17.657], [-0.051, 1.214, -17.65], [3.028, 2.795, -17.649], [1.95, 5.557, -17.006], [-0.041, 3.567, -16.125], [4.665, 4.824, -16.13], [5.07, 1.612, -16.127], [1.948, 1.105, -15.746], [-1.902, 3.335, -14.275], [1.942, 5.559, -14.179], [3.12, 2.945, -14.056], [-0.226, 1.219, -14.048], [-0.904, 5.84, -14.04], [0.476, 3.651, -13.486], [4.328, 5.234, -13.495], [4.877, 1.123, -13.488], [1.933, 5.557, -11.495], [-0.02, 2.222, -11.457], [3.87, 2.252, -11.46], [-1.894, 5.526, -11.458], [1.913, 3.337, -10.633], [3.868, 0.02, -10.632], [3.866, 6.645, -10.635], [-1.913, 3.333, -10.568], [1.937, 3.324, -8.262], [-0.008, 6.663, -8.262], [0.011, 0.014, -8.263], [-1.918, 3.332, -8.227], [3.849, 4.451, -7.466], [0.013, 4.443, -7.466], [5.771, 1.105, -7.466], [1.928, 1.113, -7.458], [1.923, 1.11, -5.104], [0.0, 4.442, -5.104], [5.77, 1.11, -5.104], [3.846, 4.442, -5.104], [3.846, 2.221, -4.318], [1.923, 5.552, -4.318], [0.0, 2.221, -4.318], [-1.923, 5.552, -4.318], [3.846, 2.221, -1.963], [1.923, 5.552, -1.963], [0.0, 2.221, -1.963], [-1.923, 5.552, -1.963], [-1.923, 3.331, -1.178], [-3.846, 6.662, -1.178], [1.923, 3.331, -1.178], [0.0, 6.662, -1.178], [-1.923, 3.331, 1.178], [-3.846, 6.662, 1.178], [1.923, 3.331, 1.178], [0.0, 6.662, 1.178], [0.0, 4.442, 1.963], [1.923, 1.11, 1.963], [3.846, 4.442, 1.963], [5.77, 1.11, 1.963], [0.0, 4.442, 4.318], [1.923, 1.11, 4.318], [3.846, 4.442, 4.318], [5.77, 1.11, 4.318], [1.923, 5.552, 5.104], [3.846, 2.221, 5.104], [-1.923, 5.552, 5.104], [0.0, 2.221, 5.104], [1.906, 5.593, 7.425], [0.036, 2.272, 7.446], [3.779, 2.137, 7.463], [-1.863, 5.544, 7.548], [0.008, 0.029, 8.116], [5.708, 3.248, 8.167], [1.952, 3.419, 8.309], [0.067, 6.632, 8.493], [5.338, 2.249, 10.271], [7.214, 0.43, 10.348], [1.902, 3.954, 10.679], [0.886, 6.526, 11.112], [1.063, 1.766, 11.446], [5.194, 4.206, 11.572], [-1.49, 6.285, 12.231], [3.404, 2.295, 12.39], [3.11, 5.529, 12.503], [0.004, 3.86, 12.593], [6.051, 1.54, 13.474], [1.323, 1.191, 14.089], [0.271, 6.056, 14.145], [-2.61, 4.538, 14.152], [2.212, 3.901, 14.78], [4.104, 1.7, 15.577], [3.236, 6.642, 15.601], [-0.66, 3.399, 15.618], [-1.621, 6.155, 16.356], [1.264, 5.576, 17.07], [4.154, 3.907, 17.073], [1.251, 2.245, 17.071], [6.064, 1.679, 17.808], [4.12, 6.133, 18.563], [-0.649, 4.437, 18.561], [3.203, 1.16, 18.559], [2.224, 3.913, 19.322], [5.068, 3.372, 20.037], [0.341, 1.719, 20.036], [1.267, 6.64, 20.041], [-1.622, 6.133, 20.758]]}, "structure_relaxed_in_r2scan": {"lattice_angstrom": [[7.693, 0.0, 0.0], [-3.846, 6.662, 0.0], [0.039, 2.93, 39.098]], "species": ["Nb", "Nb", "Nb", "Te", "Nb", "Nb", "Nb", "Te", "Si", "Nb", "Nb", "Nb", "Nb", "Si", "Si", "Si", "Si", "Si", "Si", "Si", "Si", "Si", "Si", "Si", "Si", "Si", "Si", "Si", "Si", "Si", "Si", "Si", "Si", "Si", "Si", "Si", "Si", "Si", "Si", "Si", "Si", "Si", "Si", "Si", "Si", "Si", "Si", "Si", "Si", "Si", "Si", "Si", "Si", "Si", "Si", "Si", "Si", "Si", "Si", "Si", "Si", "Si", "Si", "Si", "Si", "Si", "Si", "Si", "Si", "Si", "Si", "Si", "Si", "Si", "Si", "Nb", "Si", "Si", "Si", "Nb", "Nb", "Nb", "Te", "Nb", "Nb", "Nb", "Te", "Nb", "Nb", "Nb", "Te", "Nb", "Nb", "Nb", "Te", "Nb", "Nb", "Nb", "Te", "Nb", "Nb", "Nb", "Te"], "cartesian_positions_angstrom": [[-0.967, 5.901, -17.637], [-0.068, 1.138, -17.651], [3.039, 2.706, -17.641], [1.944, 5.472, -16.999], [-0.075, 3.552, -16.149], [4.616, 4.699, -16.169], [5.136, 1.515, -16.154], [1.93, 1.023, -15.783], [-1.904, 3.276, -14.303], [1.924, 5.521, -14.06], [3.129, 3.009, -14.242], [-0.334, 1.135, -14.188], [-0.853, 5.705, -14.158], [0.496, 3.524, -13.52], [4.367, 5.212, -13.535], [4.795, 1.111, -13.527], [1.928, 5.538, -11.441], [-0.026, 2.181, -11.487], [3.845, 2.256, -11.493], [-1.868, 5.535, -11.477], [1.885, 3.328, -10.612], [3.89, 0.034, -10.608], [3.871, 6.603, -10.614], [-1.918, 3.327, -10.616], [1.927, 3.315, -8.25], [-0.008, 6.673, -8.246], [0.022, 0.006, -8.25], [-1.917, 3.327, -8.255], [3.848, 4.44, -7.473], [0.003, 4.445, -7.472], [5.777, 1.106, -7.471], [1.927, 1.113, -7.445], [1.923, 1.11, -5.104], [0.0, 4.442, -5.104], [5.77, 1.11, -5.104], [3.846, 4.442, -5.104], [3.846, 2.221, -4.318], [1.923, 5.552, -4.318], [0.0, 2.221, -4.318], [-1.923, 5.552, -4.318], [3.846, 2.221, -1.963], [1.923, 5.552, -1.963], [0.0, 2.221, -1.963], [-1.923, 5.552, -1.963], [-1.923, 3.331, -1.178], [-3.846, 6.662, -1.178], [1.923, 3.331, -1.178], [0.0, 6.662, -1.178], [-1.923, 3.331, 1.178], [-3.846, 6.662, 1.178], [1.923, 3.331, 1.178], [0.0, 6.662, 1.178], [0.0, 4.442, 1.963], [1.923, 1.11, 1.963], [3.846, 4.442, 1.963], [5.77, 1.11, 1.963], [0.0, 4.442, 4.318], [1.923, 1.11, 4.318], [3.846, 4.442, 4.318], [5.77, 1.11, 4.318], [1.923, 5.552, 5.104], [3.846, 2.221, 5.104], [-1.923, 5.552, 5.104], [0.0, 2.221, 5.104], [1.888, 5.589, 7.411], [0.037, 2.25, 7.451], [3.808, 2.177, 7.491], [-1.836, 5.547, 7.526], [0.011, -0.01, 8.103], [5.752, 3.278, 8.204], [1.93, 3.418, 8.308], [0.061, 6.661, 8.451], [5.638, 2.518, 10.418], [7.188, 0.271, 10.328], [1.646, 3.984, 10.644], [0.76, 6.775, 11.089], [0.822, 1.814, 11.4], [4.833, 4.422, 11.478], [-1.628, 6.383, 12.211], [3.184, 2.372, 12.367], [2.75, 5.595, 12.502], [-0.292, 3.942, 12.461], [5.808, 1.591, 13.394], [1.053, 1.267, 13.99], [0.075, 6.115, 14.106], [-2.868, 4.625, 14.068], [1.991, 3.922, 14.732], [3.904, 1.76, 15.516], [2.984, 6.726, 15.556], [-0.888, 3.47, 15.486], [-1.844, 6.206, 16.27], [1.017, 5.613, 16.975], [3.887, 3.974, 17.029], [1.0, 2.28, 16.985], [5.827, 1.748, 17.739], [3.906, 6.201, 18.46], [-0.897, 4.513, 18.492], [2.952, 1.225, 18.488], [1.976, 3.972, 19.255], [4.82, 3.409, 19.964], [0.087, 1.772, 19.974], [1.029, 6.699, 19.973], [-1.871, 6.189, 20.653]]}}], "notes_on_the_results": {"notes": ["at hole barriers under 0.25 eV the Fermi level is inside r²SCAN's own valence band, whose holes may hold the barrier up", "in 1 of its 2 cells the two crystals have mixed, so the interface isn't abrupt: the barrier there is that of the mixed layer found, and not of the contact's own crystal and face, and the interface energy includes the heat of that reaction, as far as this thin cell and short search let it go", "the search could add or remove atoms at the chemical potentials given, as if from a reservoir, and the interface energy includes what that gained; had the two crystals been their only source, with pure elements left over, the same cells would give 0.45 J/m², or less if those elements reacted in turn"]}, "run_times": ["structure search with the learned potential PET-MAD, 2 runs (98 to 103 atoms): 513 to 616 s each on 16 vCPUs (AMD EPYC).", "r²SCAN relaxation in our DFT code, 2 runs (98 to 103 atoms): 76 to 151 s each on 16 vCPUs (AMD EPYC).", "r²SCAN single point in our DFT code (98 atoms): 174 s on 16 vCPUs (AMD EPYC).", "r²SCAN single point in our DFT code (103 atoms): 62 s on 16 vCPUs (AMD EPYC)."]}